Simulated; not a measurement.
{"formula": "Pt12Si5", "space_group": "I4/m", "property": "electron–phonon coupling and superconductivity", "method": {"name": "An attempt at harmonic phonons and their coupling to the electrons by linear response in r²SCAN, without spin–orbit coupling", "program": "dft", "known_error": "In our tests, several metals that have been made had an imaginary phonon in PBEsol, and of the 48 that didn't, three had one in r²SCAN."}, "notes": ["The remaining notes are on the crystal's structure and ground state.", "A real form can lie above another if it is made at high pressure or temperature. DFT can also misrank two forms, as r²SCAN puts rutile above anatase, and hcp Co above bcc."], "caution": "The crystal's structure or ground state is in some doubt; see the notes after the results.", "values": {"electron_phonon_coupling_lambda": null, "superconducting_temperature_K": null}, "structure": {"cell": {"a": 9.53, "c": 5.527}, "sites": [["Pt", "8h", 0.0552, 0.3674, 0], ["Pt", "16i", 0.1217, 0.8255, 0.2499], ["Si", "2a", 0, 0, 0], ["Si", "8h", 0.1967, 0.5768, 0]], "relaxed_in": "r²SCAN", "starting_structure": "a calculated one from the Materials Project"}, "ground_state": {"method": "r²SCAN", "program": "dft", "energy_above_hull_meV_per_atom": 122, "magnetic_order": "none"}, "notes_on_the_results": {"notes": ["No value is given. In r²SCAN it has an imaginary harmonic phonon, of 8.1i meV at q = (0.5, 0.5, 0) in the reciprocal axes of the cell that is given. The crystal may distort, or be held by its atoms' own motion, or the functional may be wrong. In that phonon, Pt has 74% of the atoms' mean square displacement and Si 26%. That displacement is 85% along c and 15% in the plane of a and b. Of the mean square motion between Pt and its nearest neighbours (Si), nearly all is across the bonds. Spin–orbit coupling is left out, which may matter with Pt.", "The remaining notes are on the crystal's structure and ground state.", "Another structure of this formula, one from the Materials Project in space group P4/n, lies 30 meV per atom below the crystal."]}, "run_times": {"this_property": ["r²SCAN single point, 2 runs (17 atoms): 8 s (32 k-points) and 25 s (360 k-points) on 4 vCPUs (AMD EPYC).", "r²SCAN relaxation (17 atoms, 160 k-points, 3 steps): 26 s on 4 vCPUs (Intel Xeon 6975P-C).", "r²SCAN DFPT electron–phonon coupling with its ground state, Boltzmann resistivity and Eliashberg equations, stopped early after an imaginary phonon (17 atoms, 6×6×6 k-mesh, 2×2×2 q-mesh): 5.2 min on 60 vCPUs (AMD EPYC).", "Together these used 5.2 vCPU-hours."]}}